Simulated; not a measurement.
{"formula": "NaPO3NH3", "space_group": "P6_3", "property": "point defect", "of": {"defect": "Na vacancy"}, "method": {"name": "DD-RSH-CAM supercell at one k-point, with the atoms held where r²SCAN left them after a search in PBEsol, and corrected for its size", "program": "VASP 6.6.1, with our DFT code for the band gap and the permittivities, and pydefect 0.10.1 for the correction"}, "notes": ["Charges from +1 to −1 were calculated, in a supercell of 108 atoms whose images lie 9.9 Å apart. There, at one mean-value k-point, away from Γ, VASP relaxed six defect structures with PBEsol, and then, with r²SCAN, the best at each charge that the defect held. A relaxation stops, often at its first step in the second functional, once it is predicted to gain under 4 meV more in the first or 8 meV in the second, and that gain is counted. One that runs out of steps may have up to 50 meV left. The size correction (after Kumagai and Oba) uses a static permittivity of 4.4 to 5.6 by axis.", "In our tests on nine oxides of Zn, Cd or main-group metals, DD-RSH-CAM's gap was always wider than the measured one, by 0.7 eV on average. So this gap may be too wide, and levels may lie nearer one edge or both than is given.", "The remaining notes are on the crystal's structure and ground state.", "The gap in r²SCAN is typically 20 to 30% too narrow, by our tests."], "caution": "Some of these results are doubtful; see the notes after them.", "values": {"host_band_gap_eV": 9.99, "stable_charges": [0, -1], "further_charges_may_be_stable": true, "transition_levels": [{"charges": "0/-1", "above_valence_band_eV": 2.57, "below_conduction_band_eV": 7.42}]}, "structure": {"cell": {"a": 5.743, "c": 5.995}, "sites": [["Na", "2a", 0, 0, 0], ["P", "2b", "1/3", "2/3", 0.1901], ["O", "6c", 0.1495, 0.3739, 0.2485], ["N", "2b", "1/3", "2/3", 0.8923], ["H", "6c", 0.1549, 0.6473, 0.8314]], "relaxed_in": "r²SCAN", "starting_structure": "a calculated one from the Materials Project"}, "ground_state": {"method": "r²SCAN", "program": "our DFT code", "energy_above_hull_meV_per_atom": 0, "magnetic_order": "none"}, "notes_on_the_results": {"notes": ["VASP then ran DD-RSH-CAM on three of the defect's structures and on the perfect cell, with the atoms held. Those are the states that were stable in r²SCAN or might become so, and the hybrid hasn't tested any other charge. The valence-band top is the perfect cell's highest level, moved by r²SCAN's step from its k-point to the true top, and the gap of 10.0 eV is DD-RSH-CAM's by our DFT code. DD-RSH-CAM's share of exact exchange falls from 100% at short range to 42% at long range, which is the inverse of the crystal's electronic permittivity, and is half way between at 0.3 Å.", "As the Fermi level rises through the gap, the defect's charge goes from 0 to −1. (0/−1) lies 2.57 eV above the valence-band top and 7.42 eV below the conduction-band bottom. No positive state was found to be stable in the gap (but no starting structure put a second hole into the first one's distortion).", "Counting from the valence-band top, the study from r²SCAN's energies, in HSE06's gap of 7.1 eV, has (0/−1) at 1.85 eV. That puts (0/−1) 5.22 eV below HSE06's conduction-band bottom. That study's energy at a charge of 0 isn't plain r²SCAN's, whose self-interaction tends to spread a carrier. The trapped hole's energy is taken from its orbital, as calculated in the same structure without that carrier.", "At a charge of −1, its 6 nearest O (at first 2.40 Å away) move about 0.15 Å outwards, and its 3 nearest H (at first 2.78 Å away) move about 0.15 Å inwards. At a charge of 0, with one unpaired electron and 67% of the atoms' spin on one O, its 6 nearest O (at first 2.40 Å away) move about 0.15 Å outwards, and its 3 nearest H (at first 2.78 Å away) move about 0.15 Å inwards.", "At a charge of 0, DD-RSH-CAM leaves a force of 2.6 eV/Å, net of any in the perfect cell, on an atom, so that state might gain up to some tenths of an eV by relaxing. With self-interaction taken out, the study in r²SCAN traps a hole 1.85 eV from the valence-band top, at a charge of 0. Methods can differ by half an eV or more on such a carrier, even on one structure."], "on_the_method": {"known_error": "This sort of defect wasn't checked systematically, but donors' levels deeper than 0.1 eV were 0.4 eV from measured ones on average, and anion vacancies' 0.2 eV."}}, "run_times": {"this_property": ["Our DFT code, r²SCAN DFPT permittivity and Born charges with their ground state (18 atoms, 4×4×4 k-mesh, further k-points of its own for the field's response): 8 s on 16 vCPUs (AMD EPYC).", "Our DFT code, RPA@r²SCAN dielectric matrix at one q-point with its ground state (18 atoms, 2×2×2 k-mesh, 714 empty bands, 150 eV screening cutoff): 15 s on 16 vCPUs (AMD EPYC).", "Our DFT code, DD-RSH-CAM single point (18 atoms, 4×4×4 k-mesh): 46 s on 16 vCPUs (AMD EPYC).", "Our DFT code, r²SCAN single point (18 atoms, 4×4×4 k-mesh): 7 s on 4 vCPUs (AMD EPYC).", "Our DFT code, HSE06 single point (18 atoms, 4×4×4 k-mesh): 22 s on 16 vCPUs (AMD EPYC).", "Our DFT code, r²SCAN single point with band energies (18 atoms, 5×5×5 k-mesh, bands at 4 k-points): 12 s on 4 vCPUs (AMD EPYC).", "Our DFT code, r²SCAN DFPT Γ-point phonons, permittivity and Born charges with their ground state (18 atoms, 4×4×4 k-mesh, further k-points of its own for the field's response): 21 s on 16 vCPUs (AMD EPYC).", "pydefect, finite-size charge corrections, 14 runs: 2 to 4 s each on 4 vCPUs (AMD EPYC), summing to 38 s.", "Its runs, timed or not, include those on the perfect crystal, and the semilocal search for the defect's structures."]}}